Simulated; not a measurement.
{"formula": "MgS", "space_group": "F-43m", "property": "relaxed structure and ground state", "method": {"name": "r²SCAN0", "program": "dft", "in_general": "The crystal is relaxed with density functional theory in a plane-wave PAW code, using r²SCAN0, a hybrid of r²SCAN with a quarter of exact exchange, with spin. DFT starts from a learned potential's guess (PET-MAD or PET-OMat) where that lies near the starting structure, and from the starting structure too where the guess goes far. A few collinear magnetic orders are tried wherever a moment survives, and the relaxation keeps the starting symmetry unless such an order lowers it. All this is at 0 K, for perfectly ordered crystals, without zero-point energy, spin–orbit coupling, a Hubbard U or long-range dispersion forces. Here r²SCAN relaxes each crystal first and searches its magnetic orders. r²SCAN0 then relaxes it again on a coarser k-mesh, and its energy is corrected to the usual mesh by the change that r²SCAN shows between the two. In HSE06, where we tested it, that leaves an error of about 2 meV per atom in an insulator, and up to 20 in a metal. Where both functionals give a crystal no moments and a gap of over 0.15 eV, and r²SCAN shows that the coarser mesh displaces its structure, that is corrected in the same way."}, "structure": {"cell": {"a": 5.648}, "sites": [["Mg", "4a", 0, 0, 0], ["S", "4c", 0.25, 0.25, 0.25]], "relaxed_in": "r²SCAN0", "starting_structure": "a calculated one from the Open Quantum Materials Database", "before_relaxation": {"space_group": "F-43m", "cell": {"a": 5.68}, "sites": [["Mg", "4a", 0, 0, 0], ["S", "4c", 0.25, 0.25, 0.25]]}}, "values": {"volume_Å3_per_atom": 22.52, "density_g_per_cm3": 2.08, "formation_energy_eV_per_atom": -1.714, "band_gap_eV": 5.64, "least_direct_gap_eV": 5.64, "magnetic_order": "none"}, "notes_on_the_results": {"notes": ["Relaxed MgS: space group F-43m, 2 atoms in the primitive cell, 22.52 Å³ per atom, 2.08 g/cm³", "Neighbours: Mg has 4 S at 2.45 Å [MgS₄ tetrahedron]. S has 4 Mg at 2.45 Å. The shortest Mg–Mg distance is 3.99 Å.", "Formation energy: −1.714 eV per atom, from hcp Mg (space group P6_3/mmc) and orthorhombic S₈ (space group Fddd).", "Magnetism: no moments.", "r²SCAN had relaxed the crystal to 22.70 Å³ per atom.", "Band gap (r²SCAN0): 5.64 eV, direct, at Γ. On this structure r²SCAN's gap is 4.18 eV, and direct."]}, "run_times": {"this_calculation": ["r²SCAN single point, 4 runs (2 atoms): from 3 s (6×6×6 k-mesh, spin-polarised) to 5 s (9×9×9 k-mesh) on 4 vCPUs, summing to 14 s.", "r²SCAN relaxation (2 atoms, 6×6×6 k-mesh, 2 steps): 4 s on 4 vCPUs (Intel Xeon Platinum 8488C).", "r²SCAN0 relaxation (2 atoms, 4×4×4 k-mesh, 4 steps): 7 s on 16 vCPUs (Intel Xeon).", "r²SCAN single point with band energies, 2 runs (2 atoms, 6×6×6 k-mesh): 3 s (bands at 68 k-points) and 3 s (bands at 9 k-points) on 4 vCPUs (AMD EPYC).", "r²SCAN0 single point with band energies (2 atoms, 5×5×5 k-mesh, bands at 2 k-points): 4 s on 16 vCPUs (Intel Xeon).", "Together these used 4.5 vCPU-minutes."]}}